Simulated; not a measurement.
{"formula": "KCaRhH6", "space_group": "F-43m", "property": "spin–orbit splittings at the band edges", "method": {"name": "r²SCAN with spin–orbit coupling", "program": "dft", "known_error": "In our tests on 11 semiconductors with no atom heavier than tellurium, r²SCAN's split-off energies were typically 5% under the measured ones (in Carrier and Wei, arXiv:cond-mat/0403409), while its gaps are usually too narrow, and its spin splittings have had only one test against measurement (Sakano et al., arXiv:1205.3005)."}, "notes": ["The bands, and so the gap, were made self-consistent with spin–orbit coupling, with no atom moved.", "The remaining notes are on the crystal's structure and ground state.", "The gap in r²SCAN is typically 20 to 30% too narrow, by our tests."], "structure": {"cell": {"a": 7.51}, "sites": [["K", "4a", 0, 0, 0], ["Ca", "4b", 0.5, 0.5, 0.5], ["Rh", "4c", 0.25, 0.25, 0.25], ["H", "24g", 0.0291, 0.25, 0.25]], "relaxed_in": "r²SCAN", "starting_structure": "a calculated one, made by putting other elements into a structure from the Materials Project or the Crystallography Open Database and relaxing it with the learned potential PET-OMat"}, "values": {"r²SCAN_gap_without_the_coupling_eV": 3.34, "r²SCAN_gap_with_the_coupling_eV": 3.23, "valence_top_at": "W", "conduction_bottom_at": "X", "valence_split_off_energy_eV": 0.19, "valence_spin_splitting_meV": 170, "conduction_spin_splitting_meV": 0, "conduction_spin_splitting_coefficient_α_eV_Å": "under 0.05"}, "ground_state": {"method": "r²SCAN", "program": "dft", "energy_above_hull_meV_per_atom": 0, "magnetic_order": "none"}, "notes_on_the_results": {"notes": ["Without the coupling, the valence edge at W has three levels within 162 meV. With it, the second pair of levels there lies 167 meV lower than the first, and the third 269 meV lower. That fits one threefold level which the crystal field has split, with a split-off energy of 186 meV, though the levels' orbitals weren't examined. The coupling has the reverse of its sign in p orbitals, so papers often give this energy a minus sign.", "Without the coupling, the conduction edge isn't a threefold level that lies clear of the other bands, so it gets no split-off energy.", "Spins at the valence edge: the next level's spin isn't opposed to the edge's. The edge and the nearest level with an opposed spin lie 167 meV apart. The edge is a valley away from the k-points at which time reversal makes them meet, so it has no linear coefficient. Of such points the band comes nearest to the edge at L, 49 meV lower, near which its branches part by 2αk, with α of 0.17 eV Å across [1 1 1] and next to nothing along it.", "Spins at the conduction edge: the band's two branches lie within 1 meV of each other. Near X they have no splitting that is linear in k, or one with a coefficient under 0.05 eV Å. The fit gives about 0.032, which is too small to be resolved here."]}, "run_times": {"this_property": ["r²SCAN+SOC single point with band energies (9 atoms, 5×5×5 k-mesh, with a search for the band edges over many further k-points): 5 s on 16 vCPUs (AMD EPYC)."]}}